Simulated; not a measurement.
{"formula": "Pt9Zn2Sb", "space_group": "P4/mmm", "property": "electric field gradients and quadrupole couplings", "method": {"name": "r²SCAN", "program": "dft", "known_error": "These runs use's own PAW data, which differ from the ground state's."}, "notes": ["The gradients are for atoms at rest. Vzz is the tensor's principal value of largest size. A coupling is the size of eQVzz/h, for the isotope's tabulated quadrupole moment Q (Stone, IAEA, INDC(NDS)-0833, 2021). A site's number counts its element's sites in the structure's order.", "Spin–orbit coupling is left out, which can move the gradients at and beside Pt and Sb. In our tests it moved some heavy elements' by next to nothing, and Bi's in Bi₂Se₃ by over half."], "caution": "Some of these results are doubtful; see the notes after them.", "values": {"sites": {"Pt1": {"Vzz_1e21_V_per_m2": -21.2, "asymmetry": 0.0, "Vzz_axis": "along c"}, "Pt2": {"Vzz_1e21_V_per_m2": -6.6, "asymmetry": 0.39, "Vzz_axis": "at right angles to c"}, "Pt3": {"Vzz_1e21_V_per_m2": -7.26, "asymmetry": 0.0, "Vzz_axis": "along c"}, "Pt4": {"Vzz_1e21_V_per_m2": -13.0, "asymmetry": 0.13, "Vzz_axis": "at right angles to c"}, "Zn": {"Vzz_1e21_V_per_m2": -0.15, "asymmetry": 0.0, "isotope": "67Zn", "quadrupole_coupling_size_MHz": 0.44, "highest_NQR_line_MHz": 0.132}, "Sb": {"Vzz_1e21_V_per_m2": 6.51, "asymmetry": 0.0, "isotope": "121Sb", "quadrupole_coupling_size_MHz": 85.5, "highest_NQR_line_MHz": 25.6}}}, "structure": {"cell": {"a": 3.933, "c": 11.911}, "sites": [["Pt", "1a", 0, 0, 0], ["Pt", "2e", 0, 0.5, 0.5], ["Pt", "2g", 0, 0, 0.3384], ["Pt", "4i", 0, 0.5, 0.1772], ["Zn", "2h", 0.5, 0.5, 0.3411], ["Sb", "1c", 0.5, 0.5, 0]], "relaxed_in": "r²SCAN", "starting_structure": "a calculated one from the Alexandria database"}, "ground_state": {"method": "r²SCAN", "program": "dft", "energy_above_hull_meV_per_atom": 17, "magnetic_order": "none"}, "notes_on_the_results": {"notes": ["At Pt2, a coarser mesh of k-points changes the gradient by 9%.", "By Löwdin's projections in the DFT code, Pt1's d orbitals hold 9.11 electrons, and dxy + dx²−y² − (dxz + dyz)/2 − dz² is −0.03, with z along the axis of Vzz; Pt3's d orbitals hold 9.03 electrons, and dxy + dx²−y² − (dxz + dyz)/2 − dz² is +0.13, with z along the axis of Vzz; Pt4's d orbitals hold 9.06 electrons, and dxy + dx²−y² − (dxz + dyz)/2 − dz² is +0.07, with z along the axis of Vzz. These counts move charge from anions to cations, so they compare only between sites with like neighbours, and to about 0.03 electron. A positive imbalance makes Vzz more positive, but uneven p orbitals, which aren't counted, often outweigh it.", "The gradient at Pt1, Pt2, Pt3 and Pt4 is what is left of large parts that cancel.", "At Zn and Sb, a coarser mesh of k-points may change the gradient by up to a quarter, or by 0.04 × 10²¹ V/m² where it is small.", "We haven't compared a gradient at Pt1, Pt2, Pt3 and Pt4 with measurement, so the known error doesn't cover it."]}, "run_times": {"this_property": ["r²SCAN single point with electric field gradients (12 atoms, 1,014 k-points): 2.1 min on 4 vCPUs (Intel Xeon).", "r²SCAN single point with electric field gradients on a coarser k-mesh as a check (12 atoms, 486 k-points): 24 s on 4 vCPUs (Intel Xeon).", "r²SCAN single point (12 atoms, 486 k-points): 36 s on 4 vCPUs (AMD EPYC).", "Together these used 13 vCPU-minutes."]}}